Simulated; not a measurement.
{"formula": "BaScF6", "space_group": "R-3m", "property": "electric field gradients and quadrupole couplings", "method": {"name": "r²SCAN", "program": "dft", "known_error": "In our tests on 74 crystals, none a known magnet or with a U, 83 quadrupole couplings lay typically 10% from the measured ones, but small ones can be far off, and in four salts with nearly degenerate d orbitals Fe's Mössbauer splittings were mostly 1.6 to 3 times too large."}, "notes": ["The gradients are for atoms at rest. Vzz is the tensor's principal value of largest size. A coupling is the size of eQVzz/h, for the isotope's tabulated quadrupole moment Q (Stone, IAEA, INDC(NDS)-0833, 2021).", "The gradients are those of the magnetic state, whose order, uneven filling of the orbitals or slight distortion can give a site a gradient or an asymmetry that the structure's symmetry forbids. Where it makes a site's atoms differ, the largest is given. An NQR line leaves out the hyperfine field of that order, which would split it.", "The remaining notes are on the crystal's structure and ground state.", "r²SCAN can give a metal moments that are too large, or that the real one lacks, and can choose the wrong order."], "caution": "Some of these results are doubtful; see the notes after them.", "values": {"sites": {"Ba": {"Vzz_1e21_V_per_m2": 11.5, "asymmetry": 0.0, "isotope": "137Ba", "quadrupole_coupling_size_MHz": 65.5, "highest_NQR_line_MHz": 32.8}, "Sc": {"Vzz_1e21_V_per_m2": -2.82, "asymmetry": 0.0, "Vzz_axis": "along c", "isotope": "45Sc", "quadrupole_coupling_size_MHz": 15.0, "highest_NQR_line_MHz": 3.21}, "F": {"Vzz_1e21_V_per_m2": 6.28, "asymmetry": 0.39}}}, "structure": {"cell": {"a": 7.426, "c": 7.579}, "sites": [["Ba", "3a", 0, 0, 0], ["Sc", "3b", 0, 0, 0.5], ["F", "18h", 0.1213, 0.8787, 0.6674]], "relaxed_in": "r²SCAN", "starting_structure": "a calculated one from the Alexandria database"}, "ground_state": {"method": "r²SCAN", "program": "dft", "energy_above_hull_meV_per_atom": 129, "magnetic_order": "ferromagnetic", "kind_of_order_is_decided_in_this_method": false}, "notes_on_the_results": {"notes": ["At Ba and F, a coarser mesh of k-points may change the gradient by up to a quarter, or by 0.04 × 10²¹ V/m² where it is small.", "The remaining notes are on the crystal's structure and ground state.", "The magnetic order is undecided, since the lowest states are too close to rank with confidence.", "The crystal's carriers and moments are those of holes in its anions' p bands. A functional without exact exchange spreads such holes too far, and so can a hybrid on the same symmetric structure. A real crystal would probably trap them, on single anions or in bonds between two, and not be a magnetic metal."]}, "run_times": {"this_property": ["r²SCAN single point with electric field gradients, 2 runs (8 atoms, spin-polarised): 32 s (2,000 k-points) and 58 s (3,993 k-points) on 16 vCPUs (AMD EPYC)."]}}